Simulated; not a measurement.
{"formula": "Ag3PtF7", "space_group": "Cm", "property": "dielectric response", "method": {"name": "r²SCAN perturbation theory, at 0 K", "program": "dft", "known_error": "In our tests against measurements, in r²SCAN, electronic permittivities under 5, in transition metals' compounds, were typically 10% off (4 crystals), and static ones under 20 were 4% off (85, mostly measured at room temperature)."}, "notes": ["In our tests on crystals that have gaps under 1.5 eV and no Pb or Bi, the electronic permittivity was up to 40% off.", "The indices and the reflectance, at normal incidence, hold well below the gap and above the vibrations, and the polarisability is by Clausius and Mossotti's relation. A single permittivity is a mean over directions, and the single index and the reflectance follow from the mean electronic permittivity. The principal indices are listed lowest first, and the birefringence is their spread.", "Tensors have x along a and y in the plane of a and b, and a Born tensor is that of the atom at its site's listed position, with a row for each direction of the field. An element's sites are numbered in the structure's order.", "The listed frequencies are harmonic, at Γ and transverse, with each degenerate set given once. Stability away from Γ wasn't calculated.", "The static permittivity is for a cell that keeps its shape, so it leaves out any part from a piezoelectric strain.", "The values leave out spin–orbit coupling.", "The remaining notes are on the crystal's structure and ground state.", "r²SCAN puts Cu's and Ag's filled d levels too high, so such a compound's gap is typically 1 to 2 eV too narrow, and can close."], "caution": "The crystal's structure or ground state is in some doubt; see the notes after the results.", "structure": {"cell": {"a": 8.013, "b": 7.73, "c": 5.826, "beta": 118.15}, "sites": [["Ag", "2a", 0, 0, 0], ["Ag", "4b", 0.0078, 0.2309, 0.4014], ["Pt", "2a", 0.5022, 0, 0.9139], ["F", "2a", -0.0004, 0, 0.6179], ["F", "2a", 0.3703, 0, 0.1242], ["F", "2a", 0.6438, 0, 0.7187], ["F", "4b", 0.1605, 0.3144, 0.1427], ["F", "4b", 0.347, 0.1829, 0.6854]], "relaxed_in": "r²SCAN", "starting_structure": "a calculated one from the Alexandria database"}, "values": {"static_permittivity": 8.75, "electronic_permittivity": 3.66, "ionic_permittivity": 5.09, "refractive_index": 1.91, "principal_refractive_indices": [1.878, 1.887, 1.973], "birefringence": 0.095, "reflectance_below_the_gap": 0.098, "electronic_polarisability_Å3_per_formula_unit": 17.8, "static_permittivity_tensor": [[8.29, 0, 0.89], [0, 10.8, 0], [0.89, 0, 7.18]], "electronic_permittivity_tensor": [[3.6, 0, 0.11], [0, 3.53, 0], [0.11, 0, 3.85]], "born_charges_e": [{"site": "Ag1", "mean": 1.44, "tensor": [[1.42, 0, -0.08], [0, 1.48, 0], [-0.18, 0, 1.42]]}, {"site": "Ag2", "mean": 1.29, "tensor": [[1.28, 0.19, -0.04], [0.14, 1.25, -0.25], [-0.1, -0.37, 1.34]]}, {"site": "Pt", "mean": 2.95, "tensor": [[2.43, 0, -0.29], [0, 3.31, 0], [-0.19, 0, 3.11]]}, {"site": "F1", "mean": -1.07, "tensor": [[-0.92, 0, 0.28], [0, -1.01, 0], [0.31, 0, -1.29]]}, {"site": "F2", "mean": -0.98, "tensor": [[-1.29, 0, 0.57], [0, -0.78, 0], [0.54, 0, -0.86]]}, {"site": "F3", "mean": -1.04, "tensor": [[-1.45, 0, 0.51], [0, -0.65, 0], [0.33, 0, -1.02]]}, {"site": "F4", "mean": -1.02, "tensor": [[-0.78, 0.28, -0.25], [0.07, -1.29, 0.6], [-0.19, 0.79, -1.0]]}, {"site": "F5", "mean": -0.91, "tensor": [[-0.59, 0.3, -0.2], [0.13, -1.13, 0.54], [-0.12, 0.65, -1.01]]}], "infrared_active_frequencies_cm-1": [35, 55, 59, 71, 75, 83, 90, 91, 103, 106, 110, 125, 150, 191, 205, 213, 218, 237, 248, 259, 278, 287, 339, 356, 526, 533, 538, 554, 568, 572], "permittivity_that_each_adds": [1.23, 0.4, 0.6, 0.32, 0.0, 0.63, 0.67, 0.23, 0.03, 0.05, 0.11, 0.0, 0.03, 0.0, 0.01, 0.01, 0.01, 0.0, 0.0, 0.01, 0.06, 0.13, 0.02, 0.13, 0.09, 0.1, 0.09, 0.03, 0.05, 0.04], "other_optical_frequencies_cm-1": [], "highest_polar_longitudinal_frequency_cm-1": 588}, "ground_state": {"method": "r²SCAN", "program": "dft", "energy_above_hull_meV_per_atom": 22, "magnetic_order": "none"}, "notes_on_the_results": {"notes": ["Of the 5.09 that the ions add to the mean permittivity, 1.23 comes from the vibration at 35 cm⁻¹ (kinetic energy 49% Ag and 48% F), 0.67 from that at 90 cm⁻¹ (55% F, 35% Ag and 11% Pt) and 0.63 from that at 83 cm⁻¹ (61% Ag, 28% F and 11% Pt). The polar vibrations' mean frequency, weighted by what each adds and taken over inverse squares, is 57 cm⁻¹.", "The lowest optical vibration's kinetic energy is 49% Ag and 48% F, and the highest one's 93% F.", "The remaining notes are on the crystal's structure and ground state.", "The crystal's relaxation moved far from the starting structure."]}, "run_times": {"this_property": ["r²SCAN DFPT Γ-point phonons, permittivity and Born charges with their ground state (11 atoms, 100 k-points, further k-points of its own for the field's response): 60 s on 16 vCPUs (AMD EPYC)."]}}